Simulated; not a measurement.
{"formula": "MnOF", "space_group": "C2/m", "property": "effective masses", "method": {"name": "r²SCAN+U without spin–orbit coupling or phonons, as the bare bands' conductivity masses, averaged over each edge's carriers at 300 K", "program": "The DFT code and BoltzTraP2 26.3.1", "known_error": "We have no test on magnets, whose masses depend strongly on the functional and the U."}, "notes": ["A carrier's mass is the harmonic mean over directions.", "The distance to the next band is the least at one k-point, among the states within 0.1 eV of the edge.", "The masses are averaged over magnetic domains.", "The moments are held in their order, which a real crystal may have lost at 300 K. Another order, even of nearly the same energy, can halve or double a heavy mass.", "These masses can depend strongly on the U, and with the same U two codes differed by a quarter in one of our tests. Real carriers in such a crystal may hop as small polarons, which are left out.", "The remaining notes are on the crystal's structure and ground state.", "In our tests on oxides, the gap in r²SCAN with a U missed measured ones by 0.5 eV on average, and was about as often too wide as too narrow.", "r²SCAN+U can choose the wrong magnetic order, or give one to a crystal that really has none.", "With a U, an order of the d orbitals can distort a crystal far more than it really does."], "caution": "Some of these results are doubtful; see the notes after them.", "structure": {"cell": {"a": 7.291, "b": 6.154, "c": 2.985, "beta": 92.3}, "sites": [["Mn", "2a", 0, 0, 0], ["Mn", "2d", 0, 0.5, 0.5], ["O", "4g", 0, 0.3028, 0], ["F", "4i", 0.1884, 0, 0.4759]], "relaxed_in": "r²SCAN+U (U = 1.7 eV on Mn)", "starting_structure": "a calculated one from the Materials Project"}, "values": {"electron_mass_mₑ": 1.6, "electron_masses_by_direction_mₑ": {"along b": 0.7, "normal to the ab plane": 2.4, "along a": 22}, "electron_density_of_states_mass_mₑ": 4.0, "effective_density_of_conduction_states_at_300_K_per_cm3": 2e+20, "distance_to_the_next_conduction_band_of_its_spin_eV": 0.97, "hole_mass_mₑ": 2.3, "hole_masses_by_direction_mₑ": {"along b": 1.4, "at 4° from c": 2.3, "at 4° from the normal to the bc plane": 6.1}, "hole_density_of_states_mass_mₑ": 2.4, "effective_density_of_valence_states_at_300_K_per_cm3": 9.6e+19, "distance_to_the_next_valence_band_of_its_spin_eV": 0.08}, "ground_state": {"method": "r²SCAN+U", "program": "dft", "energy_above_hull_meV_per_atom": 11, "magnetic_order": "antiferromagnetic", "kind_of_order_is_decided_in_this_method": false}, "notes_on_the_results": {"notes": ["The gap of these bands, 1.51 eV, is well under HSE06's, 3.03, but HSE06 can overstate the gaps of such compounds, so either may be the nearer.", "The magnetic cell is twice as large as the crystal's primitive cell. That folds the bands, so the next band can be the same one, brought from another wavevector.", "The remaining notes are on the crystal's structure and ground state.", "The crystal's relaxation began in space group Cmmm with 6 atoms in the primitive cell, and didn't keep that symmetry.", "The magnetic order is undecided, since the lowest states are too close to rank with confidence.", "In rougher runs, whose k-points may differ, another magnetic order has nearly the lowest one's energy, and a gap in r²SCAN+U that is about 0.3 eV wider."]}, "run_times": {"this_property": ["r²SCAN+U single point with band energies, 6 runs (12 atoms, 288 k-points, spin-polarised): from 10 s (bands at 1 k-point) to 22 s (bands at 212 k-points) on 16 vCPUs (AMD EPYC), summing to 1.8 min.", "BoltzTraP2, band interpolation and Boltzmann transport (12 atoms, 6 bands, 742 irreducible k-points): 21 s on 4 vCPUs (AMD EPYC).", "Together these used 31 vCPU-minutes."]}}